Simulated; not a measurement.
{"film": "amorphous In–Ga–Zn oxide (In:Ga:Zn = 1:4:1)", "defect": "none", "method": "Plane-wave PAW DFT in VASP 6.6.1, with the potentials In_d, Ga_d_GW, Zn, O and H, at 450 eV, in a periodic amorphous cell of about 72 metal atoms, made self-consistent at the one k-point (¼, ¼, ¼). Each run begins with a rough one in PBEsol, which in a charged cell gives a BRMIX warning, as it starts from neutral atoms. Every run is a single point at a structure that r²SCAN relaxed in our DFT code, in a cell that a learned potential had quenched. r²SCAN and LAK are meta-GGAs, and HSE06 is a screened hybrid. A shift is a core electron's binding energy, as XPS sees it, less its element's mean in the perfect cell. An initial-state shift has no hole, and is that of the depth of r²SCAN's 1s level, for the metals too. A shift with the hole comes from the cost in total energy of taking an electron from one atom's O 1s, In 3d, Ga 2p or Zn 2p shell and out of the cell, while the valence electrons relax, without spin, and the atoms and the other core electrons are held. That cost less the 1s level's depth is set against its mean over eight O, or two atoms of that metal, drawn at random from the perfect cell, and the difference is added to the initial-state shift. So a cell's drawn atoms of one element have the same mean shift in every method, and the methods' agreement on the metals is partly by construction. The crystals were relaxed in r²SCAN in VASP, and then run likewise. In, Ga and Zn count as bonded to O within 2.65, 2.35 and 2.5 Å, and to H within 2.45, 2.2 and 2.25, and H to O within 1.3.", "film's_making": "The film is modelled by 8 cubic, periodic and stoichiometric cells of 174 atoms, with no surface and no hydrogen of their own. A learned potential cooled each from a melt, at 10 K/ps from 1,900 to 700 K, at no pressure. r²SCAN relaxed the cells to zero pressure, though a cube keeps a shear stress of about 1 GPa, and aged them: it put a vacancy (neutral, and +2) or a proton at each O, or a hydride beside each metal atom, relaxed, undid that and relaxed again, and kept any form that was over 0.04 eV lower with no O–O or metal–metal bond. A wider search can still find lower ones. A sputtered or ALD film isn't made so, and its structure may differ.", "known_errors": "An initial-state shift can have the wrong sign beside a defect: in our first 450 or so defects, r²SCAN's hole added 0.4 to 1.0 eV at a hydroxyl, and took 0.3 to 1.0 eV from a metal with trapped electrons, 0.2 ± 0.1 from a hydride's metal and 0.1 ± 0.2 from an O beside a vacancy. Beside a charged defect that was alone, with no free carriers, the shifts would be roughly 0.2 eV higher for each positive charge and lower for each negative one, which can be 100% of them, and that isn't added. The few drawn atoms leave the zero of the shifts with a hole unsure by about 0.04 eV, or 8% of a shift of 0.5 eV. In five defects' cells, a cutoff of 600 eV or four k-points moved r²SCAN's shifts by at most 0.01 eV, or 2% of their mean size. Between gases, such shifts were within about 5% of those of PySCF with all electrons, though each metal had only two or three gases. No larger cell was tried, and no second code has repeated a film.", "lab_check": "Against hydroxyls' measured O 1s shifts in eight crystalline hydroxides and oxyhydroxides, r²SCAN's were 14% (0.16 eV) off on average, mostly too small, which passes our bar of 25%. LAK's and HSE06's were 12% off. In amorphous InGaZnO₄, ZnGa₂O₄ and ZnAl₂O₄, seven separations of O 1s from a metal's line, less the same in that metal's own oxide, were 92% (0.23 eV) off in r²SCAN, which misses that bar, though the sources themselves scatter by 0.1 to 0.3 eV. The shifts of metal–metal bonds in GaSe and InSe had the right sign and were 33% too small, but are too few for a test. No shift at a vacancy or a hydride was checked.", "summary_of": "XPS shifts", "density_g/cm³": 5.53, "cells": 8, "the Ga 2p shift of an atom drawn at random, with the hole, in eV": {"values": 16, "mean": {"r²SCAN": -0.01, "LAK": -0.01, "HSE06": -0.01}, "standard_deviation": {"r²SCAN": 0.19, "LAK": 0.19, "HSE06": 0.2}, "least": {"r²SCAN": -0.35, "LAK": -0.36, "HSE06": -0.37}, "most": {"r²SCAN": 0.37, "LAK": 0.37, "HSE06": 0.38}}, "the In 3d shift of an atom drawn at random, with the hole, in eV": {"values": 16, "mean": {"r²SCAN": -0.07, "LAK": -0.07, "HSE06": -0.07}, "standard_deviation": {"r²SCAN": 0.33, "LAK": 0.33, "HSE06": 0.34}, "least": {"r²SCAN": -0.5, "LAK": -0.5, "HSE06": -0.52}, "most": {"r²SCAN": 0.64, "LAK": 0.64, "HSE06": 0.67}, "mean_by_the_atom's_neighbours,_or_for_a_hydroxyl's_H_by_its_O's": {"5 O (6 values)": {"r²SCAN": -0.01, "LAK": -0.01, "HSE06": -0.01}, "6 O (8 values)": {"r²SCAN": -0.1, "LAK": -0.1, "HSE06": -0.1}}}, "the O 1s shift of an atom drawn at random, with the hole, in eV": {"values": 64, "mean": {"r²SCAN": -0.05, "LAK": -0.05, "HSE06": -0.05}, "standard_deviation": {"r²SCAN": 0.43, "LAK": 0.44, "HSE06": 0.44}, "least": {"r²SCAN": -0.99, "LAK": -1.02, "HSE06": -1.01}, "most": {"r²SCAN": 1.09, "LAK": 1.09, "HSE06": 1.12}, "mean_by_the_atom's_neighbours,_or_for_a_hydroxyl's_H_by_its_O's": {"Ga2Zn (12 values)": {"r²SCAN": -0.02, "LAK": -0.02, "HSE06": -0.02}, "Ga3 (14 values)": {"r²SCAN": 0.07, "LAK": 0.07, "HSE06": 0.07}, "Ga3Zn (3 values)": {"r²SCAN": 0.21, "LAK": 0.2, "HSE06": 0.21}, "InGa2 (15 values)": {"r²SCAN": -0.11, "LAK": -0.1, "HSE06": -0.1}, "InGa2Zn (3 values)": {"r²SCAN": 0.29, "LAK": 0.27, "HSE06": 0.3}, "InGaZn (4 values)": {"r²SCAN": -0.53, "LAK": -0.53, "HSE06": -0.54}}}, "the Zn 2p shift of an atom drawn at random, with the hole, in eV": {"values": 16, "mean": {"r²SCAN": -0.04, "LAK": -0.04, "HSE06": -0.04}, "standard_deviation": {"r²SCAN": 0.34, "LAK": 0.34, "HSE06": 0.34}, "least": {"r²SCAN": -0.63, "LAK": -0.64, "HSE06": -0.62}, "most": {"r²SCAN": 0.65, "LAK": 0.65, "HSE06": 0.66}, "mean_by_the_atom's_neighbours,_or_for_a_hydroxyl's_H_by_its_O's": {"4 O (9 values)": {"r²SCAN": 0.01, "LAK": 0.01, "HSE06": 0.02}, "5 O (7 values)": {"r²SCAN": -0.11, "LAK": -0.1, "HSE06": -0.11}}}, "the binding energy of O 1s less Ga 2p's, less the same in crystalline β-Ga₂O₃, in eV": {"values": 8, "mean": {"r²SCAN": -0.17, "LAK": -0.15, "HSE06": -0.18}, "standard_deviation": {"r²SCAN": 0.05, "LAK": 0.06, "HSE06": 0.05}, "least": {"r²SCAN": -0.25, "LAK": -0.23, "HSE06": -0.27}, "most": {"r²SCAN": -0.11, "LAK": -0.07, "HSE06": -0.12}}, "the binding energy of O 1s less In 3d's, less the same in crystalline In₂O₃, in eV": {"values": 8, "mean": {"r²SCAN": 0.25, "LAK": 0.26, "HSE06": 0.22}, "standard_deviation": {"r²SCAN": 0.06, "LAK": 0.07, "HSE06": 0.06}, "least": {"r²SCAN": 0.12, "LAK": 0.11, "HSE06": 0.11}, "most": {"r²SCAN": 0.31, "LAK": 0.36, "HSE06": 0.28}}, "the binding energy of O 1s less Zn 2p's, less the same in crystalline ZnO, in eV": {"values": 8, "mean": {"r²SCAN": -0.18, "LAK": -0.16, "HSE06": -0.14}, "standard_deviation": {"r²SCAN": 0.1, "LAK": 0.11, "HSE06": 0.1}, "least": {"r²SCAN": -0.33, "LAK": -0.35, "HSE06": -0.31}, "most": {"r²SCAN": -0.03, "LAK": 0.0, "HSE06": 0.01}}}